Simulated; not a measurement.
{"material": "amorphous Hf₀.₇Y₀.₃O₁.₁₃N₀.₄₈ on monolayer WSe₂", "family": "amorphous insulators on monolayer channels", "design": {"channel": "WSe2", "host": "Hf", "guest": "Y", "share": 0.3, "nitrogen": 0.3}, "what": "one periodic stack of amorphous Hf₀.₇Y₀.₃O₁.₁₃N₀.₄₈ and monolayer WSe₂, with two interfaces", "formula": "Hf33W12Y14H8N24O55Se24", "method": "A stack is periodic, with one perfect trigonal prismatic sheet of 12 formula units between the two faces of a film of the insulator. The film was melted and quenched alone by the learned potential PET-MAD, with every mass set to 25 u, and four hydrogens on each face, which extra anions balance (two H₂O in an oxide). Restraints kept it within 21 Å, the anions apart, and each hydrogen on an anion near its face. That potential, with D3's dispersion, laid the sheet on the film and set the stack's height. Then r²SCAN+rVV10 relaxed its atoms for up to about eight steps at Γ, and r²SCAN at one other k-point lined up the sheet and the film's middle by the potentials at their atoms. The insulator's edges are medians over 6 cells of the glass alone, which PET-MAD quenched and r²SCAN relaxed. They are from PBE0 with 1/ε∞ of exact exchange, in one snapshot of PET-MAD's zero-point and 300 K vibrations. The sheet is cut from the 2H crystal, as r²SCAN+rVV10 relaxes that. Its edges are the free sheet's in HSE06, each moved as spin–orbit coupling moves r²SCAN's. The code is our DFT code, but for the crystal, the spin–orbit shifts and the glass's ε∞, which are VASP's.", "check_against_measurements": {"summary": "This method failed its check, against 20 barriers for holes by photoemission on MoS₂ and WS₂ of one or more layers. A change of insulator was 1.31 eV off (root mean square), where 0.5 was allowed and predicting no change gives 1.28. The values were 1.0 eV off, and the worst, one each of TiO₂ and ZnO, 2.5 eV. Three changes of channel on silica were 0.95 eV off, against 0.57. Six conduction edges by internal photoemission were from 0.4 eV too low to 1.4 eV too high. These figures are from before hydrogen was tethered to the anions in the melt. The channel's gap, which the barrier for electrons subtracts, is unchecked, as are the density, the permittivity and the bonds.", "properties": {}}, "caveats": ["The barriers rest on the dipoles of the film's faces, which the potential and the assumed amount of hydrogen set, and the standard errors leave that out. The potential feels no long-range field, and nothing keeps a film unpolarised. So a stack's barriers are for the film's middle, between faces whose own can differ by 2 eV. An insulator that is grown on a sheet may meet it quite differently, and its screening of the sheet's gap isn't included.", "A stack has a gap if r²SCAN gives it over 0.3 eV at its one k-point. The others are averaged in, and the mean is unsound if they are the majority.", "By our own rule, a cell is partly crystallised if its cations' strongest Bragg peak is over half a perfect crystal's. Glassy ones have 0.15 to 0.4 of it, and some lie between.", "The hybrid's gaps of these glasses can miss those of real films by about 2 eV either way. Silica's is 9.9 eV against a measured 8.9 (Afanas'ev and Stesmans, 2000).", "The quick quench leaves defects in some films, such as molecules of water, or silicon with under four anions."], "this_stack": {"electron_barrier_ev": 1.703, "hole_barrier_ev": 0.76, "r2scan_gap_at_one_k_point_ev": 1.701}, "mean_of_all_stacks": {"electron_barrier_ev": 1.476, "hole_barrier_ev": 0.987, "percent_with_a_gap": 100.0}, "partly_crystallised": false, "strongest_bragg_peak_of_the_cations": 0.299, "closest_pair_across_without_hydrogen": {"atoms": "Se–O", "angstrom": 2.78}, "hydrogens_on_no_anion": 0, "oxygens_with_two_or_more_hydrogens": 0, "quench_ps": 13.8, "structure_from_learned_potential": {"lattice_angstrom": [[11.424, 0.0, 0.0], [-5.712, 9.894, 0.0], [0.0, 0.0, 24.468]], "sites_fractional": [["W", 0.1547, 0.6609, 0.0565], ["Se", 0.8235, 0.3272, 0.9892], ["Se", 0.8235, 0.3273, 0.1242], ["W", 0.3218, 0.9936, 0.057], ["Se", 0.9885, 0.6618, 0.9881], ["Se", 0.9884, 0.6607, 0.1245], ["W", 0.1546, 0.1611, 0.0572], ["Se", 0.8227, 0.8289, 0.988], ["Se", 0.8202, 0.8261, 0.1249], ["W", 0.3215, 0.4945, 0.0563], ["Se", 0.9874, 0.1605, 0.9903], ["Se", 0.9886, 0.1604, 0.1255], ["W", 0.4891, 0.8278, 0.0568], ["Se", 0.1544, 0.4943, 0.9887], ["Se", 0.1563, 0.4955, 0.125], ["W", 0.488, 0.329, 0.056], ["Se", 0.1526, 0.9932, 0.9903], ["Se", 0.1545, 0.9934, 0.1249], ["W", 0.655, 0.6627, 0.0553], ["Se", 0.3203, 0.3267, 0.9881], ["Se", 0.3217, 0.3286, 0.1244], ["W", 0.8207, 0.9932, 0.0573], ["Se", 0.4876, 0.6612, 0.9881], ["Se", 0.4884, 0.6607, 0.1242], ["W", 0.6578, 0.1597, 0.0572], ["Se", 0.3227, 0.8277, 0.989], ["Se", 0.3214, 0.827, 0.1247], ["W", 0.8225, 0.4951, 0.056], ["Se", 0.4931, 0.163, 0.9907], ["Se", 0.4899, 0.1624, 0.1241], ["W", 0.9863, 0.8262, 0.057], ["Se", 0.6553, 0.4943, 0.9877], ["Se", 0.653, 0.4966, 0.1222], ["W", 0.9902, 0.328, 0.0573], ["Se", 0.6557, 0.9936, 0.9886], ["Se", 0.6548, 0.993, 0.1257], ["Hf", 0.3975, 0.5961, 0.5473], ["N", 0.448, 0.586, 0.4091], ["N", 0.4561, 0.1657, 0.3374], ["N", 0.5264, 0.984, 0.409], ["O", 0.8943, 0.0925, 0.4947], ["N", 0.03, 0.7946, 0.3716], ["N", 0.2728, 0.0904, 0.7932], ["Hf", 0.108, 0.6731, 0.3396], ["Hf", 0.0744, 0.5983, 0.6518], ["O", 0.834, 0.1173, 0.6186], ["Hf", 0.0581, 0.132, 0.3822], ["Hf", 0.3429, 0.4024, 0.6906], ["Hf", 0.8748, 0.7549, 0.3177], ["N", 0.2544, 0.299, 0.3979], ["O", 0.4515, 0.2925, 0.2458], ["O", 0.9776, 0.932, 0.7956], ["N", 0.7274, 0.756, 0.7003], ["O", 0.2832, 0.4096, 0.509], ["N", 0.0874, 0.7428, 0.5992], ["Hf", 0.9109, 0.6914, 0.5604], ["Y", 0.7663, 0.2638, 0.5885], ["O", 0.0185, 0.4886, 0.7817], ["O", 0.0847, 0.0405, 0.4483], ["Y", 0.4411, 0.0775, 0.516], ["Y", 0.1273, 0.9352, 0.853], ["O", 0.3964, 0.4531, 0.6062], ["Y", 0.2608, 0.3408, 0.8362], ["O", 0.1753, 0.7945, 0.8152], ["Hf", 0.9017, 0.065, 0.788], ["O", 0.5928, 0.0354, 0.2815], ["Y", 0.2314, 0.9641, 0.6281], ["N", 0.0232, 0.6649, 0.494], ["Hf", 0.7132, 0.0588, 0.4533], ["O", 0.3299, 0.045, 0.8941], ["O", 0.2208, 0.7155, 0.7018], ["O", 0.771, 0.3388, 0.8523], ["O", 0.2693, 0.8341, 0.3101], ["O", 0.1507, 0.1265, 0.317], ["Hf", 0.0711, 0.8482, 0.4489], ["Hf", 0.906, 0.3417, 0.3472], ["N", 0.4647, 0.3585, 0.8484], ["O", 0.4317, 0.6182, 0.6911], ["O", 0.7039, 0.257, 0.679], ["Hf", 0.8786, 0.4674, 0.47], ["O", 0.814, 0.4772, 0.5571], ["N", 0.9042, 0.8142, 0.499], ["Y", 0.6263, 0.2493, 0.2565], ["Hf", 0.5721, 0.7628, 0.7534], ["O", 0.9599, 0.6485, 0.2803], ["Hf", 0.3022, 0.9226, 0.7519], ["O", 0.1973, 0.4846, 0.8539], ["O", 0.8318, 0.033, 0.3886], ["Y", 0.9715, 0.35, 0.8488], ["N", 0.1986, 0.3057, 0.7472], ["Hf", 0.4538, 0.1795, 0.8322], ["O", 0.042, 0.3064, 0.3974], ["O", 0.5235, 0.4138, 0.3708], ["O", 0.6275, 0.8511, 0.466], ["Y", 0.0652, 0.3053, 0.4919], ["O", 0.8517, 0.907, 0.2914], ["O", 0.7359, 0.6927, 0.3753], ["Y", 0.8188, 0.4073, 0.7493], ["O", 0.9326, 0.3625, 0.5197], ["N", 0.5338, 0.4394, 0.7003], ["N", 0.425, 0.0301, 0.6865], ["O", 0.2609, 0.6586, 0.3851], ["N", 0.7445, 0.3615, 0.3255], ["O", 0.4747, 0.0254, 0.8033], ["N", 0.7876, 0.5809, 0.7938], ["Hf", 0.289, 0.2552, 0.5713], ["N", 0.2829, 0.1994, 0.6584], ["O", 0.4157, 0.2718, 0.5031], ["O", 0.3506, 0.7013, 0.4936], ["O", 0.6909, 0.6141, 0.2756], ["O", 0.0892, 0.4838, 0.3134], ["N", 0.5406, 0.257, 0.5902], ["O", 0.7072, 0.9325, 0.7933], ["Y", 0.2237, 0.6317, 0.793], ["N", 0.0279, 0.177, 0.8537], ["Hf", 0.5152, 0.2393, 0.6738], ["O", 0.5472, 0.7341, 0.597], ["O", 0.5627, 0.7966, 0.3383], ["Hf", 0.8003, 0.9371, 0.6545], ["Hf", 0.452, 0.7703, 0.4178], ["Y", 0.7024, 0.7144, 0.4587], ["O", 0.8642, 0.1838, 0.2989], ["Hf", 0.6227, 0.3021, 0.3867], ["Hf", 0.5809, 0.4738, 0.7868], ["Hf", 0.3473, 0.2734, 0.321], ["O", 0.9974, 0.3942, 0.6454], ["O", 0.7707, 0.4535, 0.2251], ["Hf", 0.4201, 0.4088, 0.4431], ["O", 0.7106, 0.6045, 0.5892], ["Hf", 0.5451, 0.6048, 0.3328], ["O", 0.2534, 0.6244, 0.5925], ["Y", 0.917, 0.7562, 0.7335], ["O", 0.7761, 0.2573, 0.4202], ["O", 0.9086, 0.8953, 0.6004], ["N", 0.6809, 0.434, 0.4605], ["Y", 0.6283, 0.0743, 0.744], ["O", 0.2598, 0.8995, 0.4765], ["Hf", 0.2369, 0.4714, 0.3612], ["Hf", 0.6157, 0.428, 0.5395], ["O", 0.8436, 0.2087, 0.7769], ["Hf", 0.1587, 0.0984, 0.7283], ["Hf", 0.9932, 0.0106, 0.5316], ["Hf", 0.2135, 0.7443, 0.5319], ["Hf", 0.5971, 0.6159, 0.6473], ["N", 0.1339, 0.9131, 0.7083], ["Hf", 0.0182, 0.2328, 0.6469], ["O", 0.9725, 0.5187, 0.3977], ["O", 0.5409, 0.5541, 0.5099], ["Hf", 0.443, 0.9844, 0.3343], ["N", 0.3587, 0.4636, 0.3032], ["O", 0.4247, 0.8081, 0.7579], ["O", 0.3642, 0.908, 0.5767], ["O", 0.1949, 0.0514, 0.5526], ["O", 0.5014, 0.5972, 0.7966], ["Hf", 0.743, 0.9883, 0.3152], ["Y", 0.4188, 0.8058, 0.65], ["O", 0.9148, 0.5819, 0.6899], ["O", 0.5834, 0.2828, 0.765], ["O", 0.625, 0.9232, 0.6845], ["N", 0.9582, 0.0669, 0.7036], ["N", 0.094, 0.2156, 0.5747], ["O", 0.6477, 0.1171, 0.52], ["H", 0.4485, 0.3523, 0.2189], ["H", 0.7002, 0.5466, 0.2537], ["H", 0.7949, 0.4852, 0.1883], ["H", 0.8955, 0.5656, 0.2585], ["H", 0.0009, 0.1369, 0.8923], ["H", 0.75, 0.3946, 0.8751], ["H", 0.3569, 0.9943, 0.9173], ["H", 0.8274, 0.5873, 0.8317]]}, "structure_after_r2scan": {"lattice_angstrom": [[11.424, 0.0, 0.0], [-5.712, 9.894, 0.0], [0.0, 0.0, 24.468]], "sites_fractional": [["W", 0.1403, 0.6116, 0.0567], ["Se", 0.8061, 0.2765, 0.9902], ["Se", 0.8071, 0.2791, 0.1268], ["W", 0.3059, 0.9441, 0.0576], ["Se", 0.9716, 0.6107, 0.9888], ["Se", 0.975, 0.6132, 0.1244], ["W", 0.1387, 0.1113, 0.0577], ["Se", 0.8056, 0.7792, 0.9884], ["Se", 0.8036, 0.7747, 0.1261], ["W", 0.3048, 0.4438, 0.0564], ["Se", 0.9704, 0.1102, 0.9909], ["Se", 0.9726, 0.1104, 0.1269], ["W", 0.4718, 0.7779, 0.0573], ["Se", 0.1365, 0.4426, 0.9889], ["Se", 0.1411, 0.4461, 0.1259], ["W", 0.471, 0.2781, 0.0564], ["Se", 0.137, 0.9431, 0.9898], ["Se", 0.1382, 0.9439, 0.1257], ["W", 0.6381, 0.6117, 0.0558], ["Se", 0.3039, 0.2764, 0.9879], ["Se", 0.305, 0.2784, 0.1252], ["W", 0.8047, 0.9429, 0.0585], ["Se", 0.471, 0.6117, 0.988], ["Se", 0.4716, 0.6102, 0.1249], ["W", 0.6418, 0.1107, 0.0595], ["Se", 0.3064, 0.7789, 0.9884], ["Se", 0.3055, 0.7775, 0.1258], ["W", 0.8046, 0.4442, 0.0572], ["Se", 0.4788, 0.112, 0.9919], ["Se", 0.4724, 0.1126, 0.1262], ["W", 0.9704, 0.7774, 0.0572], ["Se", 0.6386, 0.444, 0.9878], ["Se", 0.635, 0.4452, 0.1235], ["W", 0.9728, 0.278, 0.0587], ["Se", 0.64, 0.9453, 0.9899], ["Se", 0.6381, 0.9415, 0.1272], ["Hf", 0.4018, 0.609, 0.5472], ["N", 0.4475, 0.5947, 0.408], ["N", 0.4615, 0.1761, 0.337], ["N", 0.537, 0.9961, 0.4054], ["O", 0.8974, 0.1025, 0.4957], ["N", 0.0325, 0.8061, 0.3718], ["N", 0.2738, 0.1095, 0.7928], ["Hf", 0.1101, 0.6835, 0.3388], ["Hf", 0.0817, 0.6148, 0.6524], ["O", 0.8374, 0.1321, 0.6197], ["Hf", 0.0628, 0.1405, 0.3823], ["Hf", 0.3507, 0.422, 0.6895], ["Hf", 0.8773, 0.7679, 0.3179], ["N", 0.256, 0.3076, 0.3978], ["O", 0.4618, 0.3066, 0.2463], ["O", 0.9733, 0.9407, 0.7975], ["N", 0.7318, 0.7708, 0.7008], ["O", 0.2853, 0.4214, 0.5095], ["N", 0.0938, 0.7573, 0.5992], ["Hf", 0.9159, 0.7016, 0.561], ["Y", 0.7699, 0.2771, 0.5883], ["O", 0.0286, 0.5049, 0.7763], ["O", 0.0878, 0.0508, 0.4489], ["Y", 0.4443, 0.0923, 0.5176], ["Y", 0.1288, 0.9548, 0.8517], ["O", 0.4037, 0.4686, 0.6059], ["Y", 0.2693, 0.3637, 0.8323], ["O", 0.1778, 0.8123, 0.8164], ["Hf", 0.903, 0.0762, 0.7885], ["O", 0.5856, 0.0374, 0.2795], ["Y", 0.2337, 0.976, 0.6281], ["N", 0.0287, 0.6774, 0.4948], ["Hf", 0.717, 0.0696, 0.4534], ["O", 0.3332, 0.0635, 0.8955], ["O", 0.2275, 0.7366, 0.7019], ["O", 0.7932, 0.3702, 0.8556], ["O", 0.2664, 0.8445, 0.3071], ["O", 0.1554, 0.1343, 0.3169], ["Hf", 0.0761, 0.8598, 0.4489], ["Hf", 0.9086, 0.3524, 0.3484], ["N", 0.4706, 0.3774, 0.8495], ["O", 0.4385, 0.6369, 0.6902], ["O", 0.7072, 0.271, 0.6796], ["Hf", 0.8843, 0.4802, 0.4704], ["O", 0.8173, 0.4881, 0.5572], ["N", 0.9099, 0.826, 0.4998], ["Y", 0.633, 0.2564, 0.2601], ["Hf", 0.5754, 0.7775, 0.7534], ["O", 0.9623, 0.6616, 0.2798], ["Hf", 0.3059, 0.9391, 0.7517], ["O", 0.2015, 0.5038, 0.8537], ["O", 0.8377, 0.0494, 0.3881], ["Y", 0.9799, 0.3679, 0.8444], ["N", 0.201, 0.3252, 0.7441], ["Hf", 0.4531, 0.1962, 0.8312], ["O", 0.0448, 0.3156, 0.3958], ["O", 0.5243, 0.4216, 0.3715], ["O", 0.6317, 0.8619, 0.4652], ["Y", 0.068, 0.315, 0.4912], ["O", 0.852, 0.9201, 0.2923], ["O", 0.7379, 0.7038, 0.3749], ["Y", 0.8255, 0.4239, 0.7467], ["O", 0.9374, 0.3737, 0.5196], ["N", 0.5392, 0.4546, 0.7009], ["N", 0.4304, 0.0447, 0.6872], ["O", 0.2664, 0.6729, 0.3828], ["N", 0.7471, 0.3781, 0.3283], ["O", 0.4761, 0.0413, 0.8053], ["N", 0.7951, 0.5978, 0.794], ["Hf", 0.2922, 0.2692, 0.572], ["N", 0.2911, 0.2159, 0.6583], ["O", 0.421, 0.286, 0.5037], ["O", 0.3542, 0.7125, 0.4926], ["O", 0.6947, 0.6241, 0.2744], ["O", 0.0898, 0.4941, 0.313], ["N", 0.5464, 0.2695, 0.5903], ["O", 0.709, 0.9466, 0.7947], ["Y", 0.2309, 0.6523, 0.7929], ["N", 0.0367, 0.1942, 0.8522], ["Hf", 0.5195, 0.2542, 0.673], ["O", 0.5527, 0.7489, 0.5963], ["O", 0.5658, 0.8034, 0.3375], ["Hf", 0.8049, 0.9521, 0.6545], ["Hf", 0.456, 0.7802, 0.4168], ["Y", 0.7091, 0.7269, 0.4588], ["O", 0.8491, 0.1955, 0.2972], ["Hf", 0.6251, 0.311, 0.3885], ["Hf", 0.5888, 0.4906, 0.7874], ["Hf", 0.3507, 0.2813, 0.3212], ["O", 0.9991, 0.4096, 0.646], ["O", 0.7772, 0.4554, 0.2239], ["Hf", 0.4215, 0.4191, 0.443], ["O", 0.7148, 0.6177, 0.5888], ["Hf", 0.5475, 0.6122, 0.3323], ["O", 0.2586, 0.6387, 0.5932], ["Y", 0.9219, 0.7721, 0.7334], ["O", 0.7808, 0.2703, 0.4211], ["O", 0.9139, 0.9084, 0.6014], ["N", 0.6867, 0.4478, 0.461], ["Y", 0.6301, 0.0879, 0.7451], ["O", 0.2662, 0.9128, 0.4761], ["Hf", 0.2399, 0.4821, 0.36], ["Hf", 0.6196, 0.4417, 0.5392], ["O", 0.8481, 0.2229, 0.7761], ["Hf", 0.1634, 0.1179, 0.7264], ["Hf", 0.998, 0.0219, 0.5323], ["Hf", 0.2201, 0.7579, 0.5316], ["Hf", 0.6041, 0.6317, 0.6468], ["N", 0.1376, 0.9308, 0.7088], ["Hf", 0.0211, 0.2494, 0.6479], ["O", 0.9795, 0.5307, 0.3985], ["O", 0.5438, 0.5676, 0.5091], ["Hf", 0.4404, 0.9916, 0.3333], ["N", 0.3604, 0.4717, 0.3024], ["O", 0.4303, 0.8262, 0.7593], ["O", 0.3691, 0.9222, 0.5774], ["O", 0.2017, 0.0668, 0.5526], ["O", 0.499, 0.6071, 0.795], ["Hf", 0.7397, 0.998, 0.3164], ["Y", 0.4258, 0.823, 0.6492], ["O", 0.9186, 0.5986, 0.688], ["O", 0.5905, 0.3004, 0.7671], ["O", 0.6294, 0.9368, 0.686], ["N", 0.9608, 0.0805, 0.7044], ["N", 0.0976, 0.2293, 0.5762], ["O", 0.6501, 0.1284, 0.5197], ["H", 0.4674, 0.3789, 0.2242], ["H", 0.7055, 0.5549, 0.2548], ["H", 0.818, 0.4743, 0.1884], ["H", 0.8989, 0.5779, 0.2589], ["H", 0.0125, 0.1587, 0.8914], ["H", 0.7554, 0.4187, 0.8733], ["H", 0.3599, 0.9961, 0.9003], ["H", 0.8428, 0.6029, 0.83]]}, "definitions": "The barrier for holes is the channel's valence edge less the insulator's, and that for electrons is the insulator's conduction edge less the channel's. By our own rule, the glass's valence edge passes over one filled level for every 20 anions, which in oxides usually puts it 0.2 to 0.7 eV under the highest, and with nitrogen can put it further. Its conduction edge passes over up to as many empty levels that are spread over fewer than ten atoms.", "run_times": ["r²SCAN and HSE06 on the channel in our DFT code, 2 runs (3 to 12 atoms): 24 to 45 s each on 16 vCPUs (AMD EPYC, Intel Xeon).", "melt, quench and vibrations of the glass with PET-MAD, 6 runs (104 atoms): 1,529 to 2,790 s each on 4 vCPUs (AMD EPYC).", "r²SCAN relaxation of the glass in our DFT code, 6 runs (104 atoms): 143 to 904 s each on 16 vCPUs (AMD EPYC, Intel Xeon).", "levels of the glass in our DFT code, once with HSE06 and twice with dielectric-dependent PBE0, 6 runs (104 atoms): 432 to 828 s each on 16 vCPUs (AMD EPYC, Intel Xeon).", "melt and quench of the film with PET-MAD, 16 runs (134 atoms): 1,832 to 3,941 s each on 4 vCPUs (AMD EPYC).", "relaxation of the sheet on the film with PET-MAD and D3, 16 runs (170 atoms): 437 to 946 s each on 4 vCPUs (AMD EPYC).", "r²SCAN+rVV10 relaxation of the stack in our DFT code, 16 runs (170 atoms): 100 to 447 s each on 16 vCPUs (AMD EPYC, Intel Xeon)."]}